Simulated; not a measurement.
{"film": "amorphous Ga–Zn oxide (Ga:Zn = 2:1)", "defect": "none", "method": "Plane-wave PAW DFT in VASP 6.6.1, with the potentials In_d, Ga_d_GW, Zn, O and H, at 450 eV, in a periodic amorphous cell of about 72 metal atoms, made self-consistent at the one k-point (¼, ¼, ¼). Each run begins with a rough one in PBEsol, which in a charged cell gives a BRMIX warning, as it starts from neutral atoms. Every run is a single point at a structure that r²SCAN relaxed in our DFT code, in a cell that a learned potential had quenched. r²SCAN and LAK are meta-GGAs, and HSE06 is a screened hybrid. A shift is a core electron's binding energy, as XPS sees it, less its element's mean in the perfect cell. An initial-state shift has no hole, and is that of the depth of r²SCAN's 1s level, for the metals too. A shift with the hole comes from the cost in total energy of taking an electron from one atom's O 1s, In 3d, Ga 2p or Zn 2p shell and out of the cell, while the valence electrons relax, without spin, and the atoms and the other core electrons are held. That cost less the 1s level's depth is set against its mean over eight O, or two atoms of that metal, drawn at random from the perfect cell, and the difference is added to the initial-state shift. So a cell's drawn atoms of one element have the same mean shift in every method, and the methods' agreement on the metals is partly by construction. The crystals were relaxed in r²SCAN in VASP, and then run likewise. In, Ga and Zn count as bonded to O within 2.65, 2.35 and 2.5 Å, and to H within 2.45, 2.2 and 2.25, and H to O within 1.3.", "film's_making": "The film is modelled by 8 cubic, periodic and stoichiometric cells of 168 atoms, with no surface and no hydrogen of their own. A learned potential cooled each from a melt, at 10 K/ps from 1,900 to 700 K, at no pressure. r²SCAN relaxed the cells to zero pressure, though a cube keeps a shear stress of about 1 GPa, and aged them: it put a vacancy (neutral, and +2) or a proton at each O, or a hydride beside each metal atom, relaxed, undid that and relaxed again, and kept any form that was over 0.04 eV lower with no O–O or metal–metal bond. A wider search can still find lower ones. A sputtered or ALD film isn't made so, and its structure may differ.", "known_errors": "An initial-state shift can have the wrong sign beside a defect: in our first 450 or so defects, r²SCAN's hole added 0.4 to 1.0 eV at a hydroxyl, and took 0.3 to 1.0 eV from a metal with trapped electrons, 0.2 ± 0.1 from a hydride's metal and 0.1 ± 0.2 from an O beside a vacancy. Beside a charged defect that was alone, with no free carriers, the shifts would be roughly 0.2 eV higher for each positive charge and lower for each negative one, which can be 100% of them, and that isn't added. The few drawn atoms leave the zero of the shifts with a hole unsure by about 0.04 eV, or 8% of a shift of 0.5 eV. In five defects' cells, a cutoff of 600 eV or four k-points moved r²SCAN's shifts by at most 0.01 eV, or 2% of their mean size. Between gases, such shifts were within about 5% of those of PySCF with all electrons, though each metal had only two or three gases. No larger cell was tried, and no second code has repeated a film.", "lab_check": "Against hydroxyls' measured O 1s shifts in eight crystalline hydroxides and oxyhydroxides, r²SCAN's were 14% (0.16 eV) off on average, mostly too small, which passes our bar of 25%. LAK's and HSE06's were 12% off. In amorphous InGaZnO₄, ZnGa₂O₄ and ZnAl₂O₄, seven separations of O 1s from a metal's line, less the same in that metal's own oxide, were 92% (0.23 eV) off in r²SCAN, which misses that bar, though the sources themselves scatter by 0.1 to 0.3 eV. The shifts of metal–metal bonds in GaSe and InSe had the right sign and were 33% too small, but are too few for a test. No shift at a vacancy or a hydride was checked.", "summary_of": "XPS shifts", "density_g/cm³": 5.08, "cells": 8, "the Ga 2p shift of an atom drawn at random, with the hole, in eV": {"values": 16, "mean": {"r²SCAN": -0.05, "LAK": -0.05, "HSE06": -0.05}, "standard_deviation": {"r²SCAN": 0.22, "LAK": 0.22, "HSE06": 0.23}, "least": {"r²SCAN": -0.49, "LAK": -0.5, "HSE06": -0.5}, "most": {"r²SCAN": 0.3, "LAK": 0.31, "HSE06": 0.3}}, "the O 1s shift of an atom drawn at random, with the hole, in eV": {"values": 64, "mean": {"r²SCAN": 0.04, "LAK": 0.04, "HSE06": 0.04}, "standard_deviation": {"r²SCAN": 0.45, "LAK": 0.46, "HSE06": 0.47}, "least": {"r²SCAN": -1.05, "LAK": -1.07, "HSE06": -1.14}, "most": {"r²SCAN": 0.75, "LAK": 0.75, "HSE06": 0.77}, "mean_by_the_atom's_neighbours,_or_for_a_hydroxyl's_H_by_its_O's": {"Ga2Zn (30 values)": {"r²SCAN": 0.01, "LAK": 0.02, "HSE06": 0.01}, "Ga2Zn2 (4 values)": {"r²SCAN": 0.08, "LAK": 0.06, "HSE06": 0.08}, "Ga3 (18 values)": {"r²SCAN": 0.43, "LAK": 0.44, "HSE06": 0.45}, "GaZn2 (7 values)": {"r²SCAN": -0.67, "LAK": -0.69, "HSE06": -0.71}, "GaZn3 (4 values)": {"r²SCAN": 0.04, "LAK": 0.01, "HSE06": 0.03}}}, "the Zn 2p shift of an atom drawn at random, with the hole, in eV": {"values": 16, "mean": {"r²SCAN": -0.06, "LAK": -0.06, "HSE06": -0.06}, "standard_deviation": {"r²SCAN": 0.21, "LAK": 0.21, "HSE06": 0.21}, "least": {"r²SCAN": -0.3, "LAK": -0.33, "HSE06": -0.31}, "most": {"r²SCAN": 0.45, "LAK": 0.47, "HSE06": 0.45}}, "the binding energy of O 1s less Ga 2p's, less the same in crystalline β-Ga₂O₃, in eV": {"values": 8, "mean": {"r²SCAN": -0.09, "LAK": -0.06, "HSE06": -0.1}, "standard_deviation": {"r²SCAN": 0.04, "LAK": 0.04, "HSE06": 0.04}, "least": {"r²SCAN": -0.16, "LAK": -0.14, "HSE06": -0.18}, "most": {"r²SCAN": -0.06, "LAK": -0.01, "HSE06": -0.06}}, "the binding energy of O 1s less Zn 2p's, less the same in crystalline ZnO, in eV": {"values": 8, "mean": {"r²SCAN": -0.05, "LAK": -0.02, "HSE06": -0.02}, "standard_deviation": {"r²SCAN": 0.07, "LAK": 0.08, "HSE06": 0.08}, "least": {"r²SCAN": -0.13, "LAK": -0.12, "HSE06": -0.1}, "most": {"r²SCAN": 0.09, "LAK": 0.14, "HSE06": 0.12}}}